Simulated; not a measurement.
{"formula": "GaTeSe2", "space_group": "Pm", "property": "electric field gradients and quadrupole couplings", "method": {"name": "r²SCAN+rVV10", "program": "dft", "known_error": "In our tests on 74 crystals, 83 quadrupole couplings of various elements lay typically 10% from the measured ones, and within 25% four times in five, though small ones can be far off."}, "notes": ["The gradients are for atoms at rest. Vzz is the tensor's principal value of largest size. A coupling is the size of eQVzz/h, for the isotope's tabulated quadrupole moment Q (Stone, IAEA, INDC(NDS)-0833, 2021). A site's number counts its element's sites in the structure's order.", "Spin–orbit coupling is left out, which can move the gradients at and beside Te. In our tests it moved some heavy elements' by next to nothing, and Bi's in Bi₂Se₃ by over half.", "The remaining notes are on the crystal's structure and ground state.", "Without spin–orbit coupling, a narrow gap in r²SCAN+rVV10 of a compound of Sb, Te, Hg or Tl can be too wide as well as too narrow."], "values": {"sites": {"Ga1": {"Vzz_1e21_V_per_m2": -7.07, "asymmetry": 0.24, "Vzz_axis": "towards a neighbouring Se", "isotope": "69Ga", "quadrupole_coupling_size_MHz": 29.2, "highest_NQR_line_MHz": 14.7}, "Ga2": {"Vzz_1e21_V_per_m2": -5.07, "asymmetry": 0.4, "Vzz_axis": "towards a neighbouring Se", "isotope": "69Ga", "quadrupole_coupling_size_MHz": 21.0, "highest_NQR_line_MHz": 10.7}, "Te1": {"Vzz_1e21_V_per_m2": -73.5, "asymmetry": 0.03}, "Te2": {"Vzz_1e21_V_per_m2": 72.3, "asymmetry": 0.14}, "Se1": {"Vzz_1e21_V_per_m2": -16.0, "asymmetry": 0.29}, "Se2": {"Vzz_1e21_V_per_m2": -35.4, "asymmetry": 0.36}, "Se3": {"Vzz_1e21_V_per_m2": 6.26, "asymmetry": 0.34}, "Se4": {"Vzz_1e21_V_per_m2": -23.6, "asymmetry": 0.14}}}, "structure": {"cell": {"a": 6.653, "b": 3.958, "c": 9.073, "beta": 103.33}, "sites": [["Ga", "1a", 0, 0, 0], ["Ga", "1a", 0.5023, 0, 0.7205], ["Te", "1b", 0.0999, 0.5, 0.3556], ["Te", "1b", 0.2773, 0.5, 0.0795], ["Se", "1a", 0.4026, 0, 0.4429], ["Se", "1a", 0.8583, 0, 0.7404], ["Se", "1a", 0.8192, 0, 0.2008], ["Se", "1b", 0.3194, 0.5, 0.7813]], "relaxed_in": "r²SCAN+rVV10", "starting_structure": "a calculated one from the Alexandria database"}, "ground_state": {"method": "r²SCAN+rVV10", "program": "dft", "energy_above_hull_meV_per_atom": 97, "magnetic_order": "none"}, "notes_on_the_results": {"notes": ["By Löwdin's projections, Ga1's p orbital along the axis of Vzz holds 0.63 electrons, and the two across it 0.59 each on average; Ga2's p orbital along the axis of Vzz holds 0.60 electrons, and the two across it 0.56 each on average. These counts move charge from anions to cations, so they compare only between sites with like neighbours, and to about 0.03 electron. In our tests an imbalance of under 0.2 electron followed the gradient poorly."]}, "run_times": {"this_property": ["r²SCAN+rVV10 single point with electric field gradients (8 atoms, 160 k-points): 30 s on 4 vCPUs (AMD EPYC).", "r²SCAN+rVV10 single point (8 atoms, 160 k-points): 41 s on 4 vCPUs (AMD EPYC).", "Together these used 4.7 vCPU-minutes."]}}